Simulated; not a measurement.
{"formula": "PdAu8Al2", "space_group": "C2/m", "property": "plasma frequency and Fermi velocity", "method": {"name": "r²SCAN", "program": "The DFT code and BoltzTraP2 26.3.1", "known_error": "In our tests on 28 metals, its plasma frequencies missed the measured ones by 13% in the median and were mostly too high, most of all in the magnets Fe and FeSn, at 1.7 and 2.6 times the measured."}, "notes": ["BoltzTraP2 interpolated the bands from 6994 irreducible k-points. The sums over the Fermi surface are at 300 K, without spin–orbit coupling. The plasma frequency is Drude's, unscreened. All electrons are taken to have one mean free path λ, which isn't calculated. Correlations that make electrons heavier are left out."], "structure": {"cell": {"a": 14.27, "b": 4.133, "c": 6.614, "beta": 109.54}, "sites": [["Pd", "2a", 0, 0, 0], ["Au", "4i", 0.1059, 0, 0.4625], ["Au", "4i", 0.179, 0, 0.9232], ["Au", "4i", 0.3518, 0, 0.7862], ["Au", "4i", 0.4555, 0, 0.2711], ["Al", "4i", 0.2786, 0, 0.3426]], "relaxed_in": "r²SCAN", "starting_structure": "a calculated one from the Alexandria database"}, "values": {"plasma_frequency_eV": 6.56, "rms_fermi_velocity_1e5_m_per_s": 9.58, "resistivity_times_mean_free_path_1e-16_ohm_m2": 11.4, "lowest_plasma_frequency_eV": 5.97, "highest_plasma_frequency_eV": 7.05, "resistivity_times_mean_free_path_along_best_axis_1e-16_ohm_m2": 10.2, "resistivity_times_mean_free_path_along_worst_axis_1e-16_ohm_m2": 13.4}, "ground_state": {"method": "r²SCAN", "program": "dft", "energy_above_hull_meV_per_atom": 66, "magnetic_order": "none"}, "notes_on_the_results": {"notes": ["The plasma frequency is 7.05 eV along b, 6.60 at 18° from a and 5.97 at 18° from the normal to the ab plane, with a root mean square of 6.56. On their own k-mesh, these sums have 0.30 states per eV and atom at the Fermi level.", "The resistivity times λ is 10.2 × 10⁻¹⁶ Ω m² along b, 11.2 along [10−1] and 13.4 at 22° from the normal to the ab plane, with a harmonic mean of 11.4."]}, "run_times": {"this_property": ["r²SCAN single point with band energies, 17 runs (11 atoms, 270 k-points): from 9 s (bands at 121 k-points) to 43 s (bands at 896 k-points) on 16 vCPUs, summing to 7.3 min.", "BoltzTraP2, band interpolation and Boltzmann transport, 4 runs (11 atoms): from 9 s (5 bands, 121 irreducible k-points) to 45 s (6 bands, 2,577 irreducible k-points) on 4 vCPUs (AMD EPYC), summing to 82 s.", "BoltzTraP2, band interpolation and Boltzmann transport (11 atoms, 6 bands, 6,994 irreducible k-points): 3.1 min on 32 vCPUs (AMD EPYC).", "Together these used 3.7 vCPU-hours."]}}